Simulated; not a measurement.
{"formula": "ZrNiSi", "space_group": "P2_1/m", "property": "optical response and colour of a metal", "method": {"name": "r²SCAN", "program": "dft", "known_error": "In our tests on 21 metals, its reflectance near 633 nm missed the measured one by 4 percentage points in the median, but by 19 to 28 in copper, TiN and AuAl₂, and in an earlier test by 38 in VN."}, "notes": ["The spectrum is that of independent particles, without local fields or spin–orbit coupling. The free electrons' damping isn't calculated, but taken as 0.1 eV. The transitions between bands are smeared by 0.1 eV, and their lifetimes, which would smooth peaks and dips, are left out.", "A reflectance is a flat surface's at normal incidence, and the colour is that of its mirror reflection in daylight. They and ε are means over polarisations. The film is free-standing and has that mean ε, and the sunlight is AM1.5G. The sphere is far smaller than the wavelength, and a value for a range is a mean over photon energy.", "The lowest plasmon is taken as the first energy at which ε₁ rises through zero with an ε₂ under 2, or under 5 if that zero is sharp. The strongest peak of energy loss can lie far higher. Over 8 eV ε₁ often grazes zero, so the plasmon can be many eV wide, and another zero could have counted. Its energy hasn't been tested against measurement."], "caution": "The crystal's structure or ground state is in some doubt; see the notes after the results.", "values": {"unscreened_plasma_energy_of_free_electrons_eV": 1.62, "least_unscreened_plasma_energy_over_polarisations_eV": 1.07, "polarisation_of_plasmon_and_onset": "in the direction in which the crystal conducts best", "lowest_plasmon_eV": 18.24, "interband_onset_eV": null, "reflectance_percent": {"450 nm": 48, "550 nm": 49, "633 nm": 52, "650 nm": 52}, "permittivity_at_633_nm": {"ε1": 5.5, "ε2": 22}, "interband_ε2": {"0.5 eV": 30, "0.75 eV": 28, "1 eV": 29, "1.25 eV": 28, "1.5 eV": 27, "2 eV": 22, "3 eV": 16, "5 eV": 9.9}, "colour_CIELAB": {"L*": 76, "a*": 1, "b*": 2, "C*": 2}, "sunlight_absorbed_by_an_opaque_piece_percent": 47, "daylight_through_a_10_nm_film_percent": 23, "width_of_hyperbolic_range_eV": 0.0, "absorption_of_a_small_sphere_in_water_um2_per_um3": {"400 to 700 nm": 12, "700 to 1350 nm": 3.8}, "mean_interband_ε2_from_800_to_2500_nm": 28}, "structure": {"cell": {"a": 6.375, "b": 3.838, "c": 10.909, "beta": 90.16}, "sites": [["Zr", "2e", 0.0101, 0.25, 0.2982], ["Zr", "2e", 0.5124, 0.25, 0.3743], ["Zr", "2e", 0.6589, 0.25, 0.0748], ["Ni", "2e", 0.0061, 0.25, 0.9106], ["Ni", "2e", 0.1447, 0.25, 0.5416], ["Ni", "2e", 0.6516, 0.25, 0.7947], ["Si", "2e", 0.225, 0.25, 0.0907], ["Si", "2e", 0.2782, 0.25, 0.7526], ["Si", "2e", 0.7749, 0.25, 0.5735]], "relaxed_in": "r²SCAN", "starting_structure": "a calculated one from the Alexandria database"}, "ground_state": {"method": "r²SCAN", "program": "dft", "energy_above_hull_meV_per_atom": 16, "magnetic_order": "none"}, "notes_on_the_results": {"notes": ["The free electrons' plasma energy is 1.62 eV (2.2 along b, 1.4 at 8° from c and 1.1 nearly perpendicular to the bc plane). The plasmon is given for light polarised in the direction in which the crystal conducts best. That polarisation's ε₁ first rises through zero at 0.47 eV, but with an ε₂ of 37 that is too damped to count as a plasmon. The lowest zero that is sharp, or has little loss, is the plasmon at 18.24 eV.", "For light polarised in the direction in which the crystal conducts best, the ε₂ of the transitions between bands is already over 1 at 0.3 eV, the lowest energy that is looked at, so no onset is given. A clear window, in which it stays under 1 just above the plasmon, is looked for only where the plasmon lies under 5 eV.", "At 633 nm, depending on the polarisation, the reflectance runs from 50 to 53%, a contrast of 3 points.", "The absorption of a small sphere of it in water has no strong, clear peak between 0.5 and 5 eV, but rises to 47 μm² per μm³ by 5 eV. The sphere's plasmon needs ε₁ near −3.5 and a small ε₂.", "From 4.85 eV to 6.38 eV, ε₁ is negative for one polarisation and positive for another, and that is the widest of several such stretches. But to count as hyperbolic it has to be larger in size than ε₂ in both, and no such range is 0.05 eV wide. Within that stretch it comes nearest at 5.08 eV, where ε is −0.75 + 9.4i at 44° from a and 1.9 + 9.8i along b.", "The remaining notes are on the crystal's structure and ground state.", "The crystal lies 16 meV per atom above another structure of this formula, one from the Materials Project in space group Pnma."]}, "run_times": {"this_property": ["r²SCAN single point with independent-particle optics (18 atoms, 224 k-points, 56-point k-mesh for the optics, 246 bands, k·p interpolation between the k-points): 67 s on 16 vCPUs (Intel Xeon)."]}}